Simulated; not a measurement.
{"formula": "YAuTe2", "space_group": "Amm2", "property": "Mössbauer parameters", "of": {"nucleus": "197Au"}, "method": {"name": "r²SCAN+rVV10", "program": "dft", "known_error": "Those of linear gold(I) were 11 to 38% too small, and those of square-planar gold(III) up to 1.9 mm/s off, most of all where the measured one is near zero."}, "notes": ["Spin–orbit coupling is left out, which can move the gradients at and beside Au and Te. In our tests it moved some heavy elements' by next to nothing, and Bi's in Bi₂Se₃ by over half."], "values": {"sites": {"Au": {"isomer_shift_mm_per_s": null, "quadrupole_splitting_mm_per_s": 0.24, "Vzz_1e21_V_per_m2": 2.19, "asymmetry": 0.39, "Vzz_axis": "along b"}}}, "structure": {"cell": {"a": 4.051, "b": 4.036, "c": 13.188}, "sites": [["Y", "2a", 0, 0, 0], ["Au", "2b", 0.5, 0, 0.1843], ["Te", "2a", 0, 0, 0.6827], ["Te", "2b", 0.5, 0, 0.4094]], "relaxed_in": "r²SCAN+rVV10", "starting_structure": "a calculated one from the Alexandria database"}, "ground_state": {"method": "r²SCAN+rVV10", "program": "dft", "energy_above_hull_meV_per_atom": 43, "magnetic_order": "none"}, "notes_on_the_results": {"notes": ["The parameters are for atoms at rest. Velocities are for the γ ray of 77.3 keV. The splitting has the sign of eQVzz, for the ground level's tabulated quadrupole moment Q of +547 mb (Stone, IAEA, INDC(NDS)-0833, 2021).", "At Au the isomer shift comes out as +2.34 mm/s.", "At Au, a coarser mesh of k-points changes the quadrupole splitting by 0.03 mm/s.", "By Löwdin's projections in the DFT code, Au's d orbitals hold 9.66 electrons, and dxy + dx²−y² − (dxz + dyz)/2 − dz² is +0.02, with z along the axis of Vzz. These counts move charge from anions to cations, so they compare only between sites with like neighbours, and to about 0.03 electron. A positive imbalance makes Vzz more positive, but uneven p orbitals, which aren't counted, often outweigh it.", "The isomer shift is against a source in Pt, from the density at the nucleus by a straight line that is fitted to the measured shifts of 12 sites. It misses those by nearly a fifth of their range, so the shift isn't given as a value."]}, "run_times": {"this_property": ["r²SCAN+rVV10 single point with electric field gradients (4 atoms, 9,600 k-points): 2.9 min on 4 vCPUs (Intel Xeon).", "r²SCAN+rVV10 single point with electric field gradients on a coarser k-mesh as a check (4 atoms, 3,900 k-points): 2.6 min on 4 vCPUs (Intel Xeon).", "r²SCAN+rVV10 single point (4 atoms, 1,944 k-points): 19 s on 16 vCPUs (AMD EPYC).", "Together these used 27 vCPU-minutes."]}}